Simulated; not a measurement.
{"formula": "RbFeP2O7", "space_group": "P2_1/c", "property": "electric field gradients and quadrupole couplings", "method": {"name": "r²SCAN+U (U = 2.5 eV on Fe)", "program": "dft", "known_error": "In our tests on 74 crystals, none a known magnet or with a U, 83 quadrupole couplings lay typically 10% from the measured ones, but small ones can be far off, and in four salts with nearly degenerate d orbitals Fe's Mössbauer splittings were mostly 1.6 to 3 times too large."}, "notes": ["The gradients are for atoms at rest. Vzz is the tensor's principal value of largest size. A coupling is the size of eQVzz/h, for the isotope's tabulated quadrupole moment Q (Stone, IAEA, INDC(NDS)-0833, 2021). A site's number counts its element's sites in the structure's order.", "The gradients are those of the magnetic state, whose order, uneven filling of the orbitals or slight distortion can give a site a gradient or an asymmetry that the structure's symmetry forbids. Where it makes a site's atoms differ, the largest is given. An NQR line leaves out the hyperfine field of that order, which would split it.", "The remaining notes are on the crystal's structure and ground state.", "In our tests on oxides, the gap in r²SCAN with a U missed measured ones by 0.5 eV on average, and was about as often too wide as too narrow.", "r²SCAN+U can choose the wrong magnetic order, or give one to a crystal that really has none."], "structure": {"cell": {"a": 7.509, "b": 10.04, "c": 8.317, "beta": 105.71}, "sites": [["Rb", "4e", 0.185, 0.1862, 0.0498], ["Fe", "4e", 0.2373, 0.5996, 0.2595], ["P", "4e", 0.1326, 0.5952, 0.8318], ["P", "4e", 0.4347, 0.6333, 0.6871], ["O", "4e", 0.0036, 0.5039, 0.2731], ["O", "4e", 0.0859, 0.7347, 0.7607], ["O", "4e", 0.149, 0.5869, 0.0152], ["O", "4e", 0.3208, 0.6044, 0.5109], ["O", "4e", 0.3319, 0.5556, 0.8075], ["O", "4e", 0.371, 0.0761, 0.77], ["O", "4e", 0.444, 0.7201, 0.2369]], "relaxed_in": "r²SCAN+U (U = 2.5 eV on Fe)", "starting_structure": "a measured one from the Crystallography Open Database"}, "values": {"sites": {"Rb": {"Vzz_1e21_V_per_m2": -3.6, "asymmetry": 0.54, "Vzz_axis": "at 25° to its shortest bond (to O)", "isotope": "87Rb", "quadrupole_coupling_size_MHz": 11.6, "highest_NQR_line_MHz": 6.09}, "Fe": {"Vzz_1e21_V_per_m2": 1.07, "asymmetry": 0.31}, "P1": {"Vzz_1e21_V_per_m2": 4.99, "asymmetry": 0.1}, "P2": {"Vzz_1e21_V_per_m2": 5.26, "asymmetry": 0.07}, "O1": {"Vzz_1e21_V_per_m2": 9.32, "asymmetry": 0.23, "isotope": "17O", "quadrupole_coupling_size_MHz": 5.77, "highest_NQR_line_MHz": 1.71}, "O2": {"Vzz_1e21_V_per_m2": 8.91, "asymmetry": 0.34, "isotope": "17O", "quadrupole_coupling_size_MHz": 5.51, "highest_NQR_line_MHz": 1.62}, "O3": {"Vzz_1e21_V_per_m2": 10.3, "asymmetry": 0.17, "isotope": "17O", "quadrupole_coupling_size_MHz": 6.38, "highest_NQR_line_MHz": 1.9}, "O4": {"Vzz_1e21_V_per_m2": 10.2, "asymmetry": 0.13, "isotope": "17O", "quadrupole_coupling_size_MHz": 6.29, "highest_NQR_line_MHz": 1.88}, "O5": {"Vzz_1e21_V_per_m2": 12.6, "asymmetry": 0.54, "isotope": "17O", "quadrupole_coupling_size_MHz": 7.8, "highest_NQR_line_MHz": 2.23}, "O6": {"Vzz_1e21_V_per_m2": 9.5, "asymmetry": 0.33, "isotope": "17O", "quadrupole_coupling_size_MHz": 5.88, "highest_NQR_line_MHz": 1.73}, "O7": {"Vzz_1e21_V_per_m2": 9.37, "asymmetry": 0.36, "isotope": "17O", "quadrupole_coupling_size_MHz": 5.8, "highest_NQR_line_MHz": 1.7}}}, "ground_state": {"method": "r²SCAN+U", "program": "dft", "energy_above_hull_meV_per_atom": 0, "magnetic_order": "antiferromagnetic"}, "run_times": {"this_property": ["r²SCAN+U single point with electric field gradients (44 atoms, 72 k-points, spin-polarised): 1.9 min on 16 vCPUs (AMD EPYC)."]}}